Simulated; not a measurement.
{"formula": "Li3MnPtO6", "space_group": "C2", "property": "relaxed structure and formation energy", "method": {"name": "r²SCAN", "program": "our DFT code", "known_error": "On oxides and halides in our tests, it missed measured formation enthalpies by 0.07 eV per atom and volumes by 1% on average. Its competing phases and elements may have used any of our builds. Put on one zero, their energies agreed within 0.13 meV per atom in nine of ten, but about one magnetic run in fifty ended in another state."}, "notes": ["A learned potential took the relaxation's first steps, and DFT finished it. No distortion of lower symmetry was looked for, except any that an order of spins or orbitals brings, so the crystal may be unstable against one.", "The values with spin–orbit coupling rest on a further run, with no atom moved and the spins started along c. All the others leave it out. In our tests on six compounds, our DFT code and VASP differed by 0.01 eV per atom on average in the coupling's effect on the formation energy.", "The hull is built from a list of measured and predicted phases of these elements, in the same method. Most of those were relaxed by a learned potential and then loosely by DFT, which in a few left the potential's cell as it was.", "In our tests the cohesive energies of 22 transition metals missed by 0.4 eV per atom on average, and a compound carries its elements' errors in proportion.", "A label such as Li1 counts that element's sites, in the structure's order.", "Without a U, r²SCAN can turn an insulating oxide or halide with moments into a metal.", "r²SCAN can give a metal moments that are too large, or that the real one lacks, and can choose the wrong order."], "caution": "Some of these results are doubtful; see the notes after them.", "structure": {"cell": {"a": 5.117, "b": 8.602, "c": 5.163, "beta": 111.65}, "sites": [["Li", "2a", 0, 0, 0], ["Li", "2a", 0, 0.3415, 0], ["Li", "2b", 0, 0.5022, 0.5], ["Mn", "2b", 0, 0.8229, 0.5], ["Pt", "2b", 0, 0.1644, 0.5], ["O", "4c", 0.219, 0.9852, 0.7207], ["O", "4c", 0.235, 0.8229, 0.2845], ["O", "4c", 0.2453, 0.1737, 0.2747]], "relaxed_in": "r²SCAN", "before_relaxation": {"source": "a calculated one from the Open Quantum Materials Database", "space_group": "C2", "cell": {"a": 5.087, "b": 8.676, "c": 5.055, "beta": 110.5}, "sites": [["Li", "2a", 0, 0, 0], ["Li", "2a", 0, 0.3432, 0], ["Li", "2b", 0, 0.5047, 0.5], ["Mn", "2b", 0, 0.8268, 0.5], ["Pt", "2b", 0, 0.1661, 0.5], ["O", "4c", 0.2225, 0.989, 0.7274], ["O", "4c", 0.2421, 0.8293, 0.2778], ["O", "4c", 0.2488, 0.1754, 0.2666]]}}, "values": {"formation_energy_eV_per_atom": -1.646, "energy_above_hull_meV_per_atom": 83, "cohesive_energy_eV_per_atom": 4.44, "band_gap_eV": 0.0, "states_at_fermi_level_per_eV_per_atom": 0.14, "unenhanced_sommerfeld_coefficient_mJ_per_K2_per_mol_of_atoms": 0.34, "density_g_per_cm3": 5.77, "volume_Å3_per_atom": 9.6, "magnetic_order": "ferrimagnetic", "kind_of_order_is_decided_in_this_method": true, "net_moment_μB_per_formula_unit": 2.0, "formation_energy_with_spin_orbit_eV_per_atom": -1.659, "band_gap_with_spin_orbit_eV": 0.0, "states_at_fermi_level_with_spin_orbit_per_eV_per_atom": 0.23, "dimensions_of_bonding": 3, "is_polar": true, "nearest_neighbours_Å": {"Mn–O": 1.89, "Pt–O": 1.96, "Li–O": 2.03}, "neighbours": {"Li1": "6 O (2 at 2.12, 2 at 2.13 and 2 at 2.15 Å) [LiO₆ octahedron, angles 78 to 100°]", "Li2": "6 O (2 at 2.04, 2 at 2.09 and 2 at 2.34 Å) [LiO₆ octahedron, uneven bonds, angles 81 to 105°]", "Li3": "6 O (2 at 2.03, 2 at 2.08 and 2 at 2.14 Å) [LiO₆ octahedron, angles 79 to 99°]", "Mn": "6 O (4 at 1.89 and 2 at 1.92 Å) [MnO₆ octahedron, angles 85 to 95°]", "Pt": "6 O (2 at 1.96 and 4 at 2.00 Å) [PtO₆ octahedron, angles 79 to 95°]", "O1, O2 and O3": "1 Mn at 1.89 to 1.92 Å, 1 Pt at 1.96 to 2.00 Å and 3 Li at 2.03 to 2.34 Å"}, "shortest_distances_of_other_pairs_Å": {"Li–Mn": 2.76, "Li–Li": 2.89, "Mn–Pt": 2.9, "Li–Pt": 2.91}, "lowest_mixture_of_other_formulas": [{"formula": "Li2MnO3", "space_group": "C2/m", "share_of_atoms": 0.545, "formation_energy_eV_per_atom": -2.255, "structure_is_from": "the Materials Project"}, {"formula": "Li3Pt3O8", "space_group": "R-3m", "share_of_atoms": 0.424, "formation_energy_eV_per_atom": -1.174, "structure_is_from": "Alexandria"}, {"formula": "O2", "space_group": "C2/m", "share_of_atoms": 0.03, "formation_energy_eV_per_atom": -0.028, "structure_is_from": "the Materials Project"}], "energy_above_that_mixture_meV_per_atom": 83}, "notes_on_the_results": {"notes": ["The states at the Fermi level are averaged over about 0.1 eV. Its bands overlap so little that this average may be what gives it most of them, so they and the Sommerfeld coefficient are only rough.", "Through their 6 O, Li1 and Li2 each share edges with 5 Li, 2 Mn and 2 Pt, and corners with 2 Li (Li–O–Li 168 to 172°), 2 Mn and 2 Pt. Through its 6 O, Li3 shares edges with 4 Li, 3 Mn and 3 Pt, and corners with 4 Li (Li–O–Li 168 to 172°). Through its 6 O, Mn shares edges with 7 Li and 3 Pt, and corners with 4 Li. Through its 6 O, Pt shares edges with 7 Li and 3 Mn, and corners with 4 Li.", "The formation energy is relative to bcc Li, antiferromagnetic δ-Mn (lower in r²SCAN than its usual form), fcc Pt and O₂ molecules.", "It has no gap, as the valence and conduction bands overlap, by at least 0.13 eV.", "With spin–orbit coupling it has no gap, as the valence and conduction bands, of both spins together, overlap by at least 0.08 eV. Without it there is none, as they overlap by at least 0.13 eV. The two overlaps come from different k-points, so a change in them needn't all be the coupling's."]}, "run_times": {"relaxation_and_ground_state": ["The learned potential PET-OMat, first guess at the structure, which DFT may not use (11 atoms): 7 s on 4 vCPUs (AMD EPYC).", "Our DFT code, r²SCAN single point, 10 runs (11 atoms): from 11 s (180 k-points, light settings) to 33 s (192 k-points, spin-polarised, light settings) on 4 vCPUs (Intel Xeon), summing to 4.3 min.", "Our DFT code, r²SCAN single point, 16 runs (spin-polarised): from 10 s (22 atoms, 90 k-points, light settings) to 42 s (22 atoms, 384 k-points) on 16 vCPUs (Intel Xeon), summing to 5.0 min.", "Our DFT code, r²SCAN relaxation, 3 runs (spin-polarised): from 22 s (11 atoms, 360 k-points, 7 steps) to 36 s (11 atoms, 360 k-points, 6 steps) on 16 vCPUs (Intel Xeon), summing to 85 s.", "Our DFT code, r²SCAN single point with band energies, 6 runs (11 atoms, 768 k-points, spin-polarised): from 29 s (bands at 46 k-points) to 2.1 min (bands at 941 k-points) on 16 vCPUs (Intel Xeon), summing to 5.6 min.", "Our DFT code, r²SCAN single point with density of states (11 atoms, 180 k-points, 1,440-point k-mesh for the density of states, spin-polarised): 23 s on 16 vCPUs (Intel Xeon).", "Our DFT code, r²SCAN+SOC single point with density of states (11 atoms, 180 k-points, 1,440-point k-mesh for the density of states): 89 s on 16 vCPUs (Intel Xeon).", "Our DFT code, r²SCAN+SOC single point with band energies (11 atoms, 180 k-points, bands at 20 k-points): 14 s on 16 vCPUs (Intel Xeon).", "Together these used 4.1 vCPU-hours."]}}